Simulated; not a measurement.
{"conductor": "CoSi (B20)", "space_group": "P2_13 (198)", "shape": "a free-standing wire along [100]", "atoms_in_the_bare_cut's_repeat": "Co7Si7", "nominal_diameter_nm_at_r²SCAN's_lattice": 0.65, "series": ["The wires of CoSi (B20) along [100]"], "about": "The ballistic conductance counts the channels that are open along the current, with the atoms at rest. It's the most that this perfect periodic structure could pass, with ideal contacts, and isn't a resistivity: a real line conducts far less once it's longer than a mean free path, and roughness can scatter its surface's states most.", "method": "Plane-wave PAW DFT in VASP, in r²SCAN, PBEsol and RPBE, at 450 eV, with the datasets Si and Co, about 11 Å of vacuum and no dipole correction. The structure is r²SCAN's, and in PBEsol and RPBE it's scaled evenly to that method's own bulk volume, without being relaxed again. The self-consistent run, which gives the work function, has a Gaussian smearing of 0.06 eV, and k-points that span 60 Å or more. In its fixed potential we took the bands and their slopes at 50 k-points in r²SCAN, on a mesh that is 3 times as fine near the Fermi level. Our own script then continued each level linearly across its cell of that mesh, found the chemical potential at 300 K, and averaged the number of open channels over the electrons' energies. The bulk's values are calculated likewise, along the same direction. The nominal diameter and cross-section are those of a cylinder that holds the conductor's atoms at the bulk's mean volume for an atom. The excess energy is at 0 K, over as much of the bulk crystal as its atoms make. 1 fΩ m² is 10⁻¹⁵ Ω m², and one quantum is 77.5 µS.", "structure_found_by": "Of the round cuts of about this diameter through the crystal, we took the one that breaks the fewest bonds for its girth and keeps near the formula, by a count of bonds and not by DFT. It keeps r²SCAN's bulk lattice along its axis, in the shortest repeat. PBEsol relaxed all its atoms, both as cut and from a shaken start with no symmetry. The shaken one ended no lower, to within 6 meV, so r²SCAN then relaxed the other. Longer repeats and other packings weren't searched, so it needn't be the lowest form, and a real wire might reconstruct or break up. r²SCAN's relaxation has 0.1 eV of smearing, and k-points that span 40 Å or more. With those it also tried a start with parallel moments and one with mixed signs. The cell is 0.552 eV lower with moments, so it was relaxed again with them, and the other methods start from those. Each method's final run also started from larger moments, whose state is taken, with no further relaxation, if it's over 3 meV lower. r²SCAN was also searched again with its final run's settings, from parallel and mixed moments, and the lowest settled state is taken if it's over 3 meV lower, in that method alone and with no further relaxation. Another magnetic order may be lower still.", "tests": "Our sums gave free electrons' exact conductance within 1% in one, two and three dimensions, but they can miscount at a node or a small gap, usually upwards, unless the mesh there is very fine. Several metals' bulk conductances are within about 1% of those that a second code, our DFT code, gave by another method, and CoSi's and CuAl2's within 3%. A finer mesh moved most tested bulks' by at most about 1%. In six wires, of Cu, Ru, Mo, NiAl, CoSi and NbAs, a cutoff of 600 eV, 5 Å more vacuum or denser k-points in the self-consistent run moved r²SCAN's conductance by at most 1.3%, its excess energy by 0.2% and its work function by 0.09 eV (2%). Two other settings matter more. ", "lab_check": "The conductance hasn't been checked against measurements. The work functions missed our check, on 24 clean faces of ten elements, in films of 1.5 nm or more, against Derry, Kern and Worth's recommended values (as arXiv:1902.07811 quotes them). On average r²SCAN's were 0.28 eV (5.9%) off, PBEsol's 0.20 eV (4.2%) and RPBE's 0.41 eV (8.7%), mostly too low, where our mark was 5%. Their changes between faces were 38 to 43% off, against a mark of 35%, though about 89% had the right sign.", "doubts": ["Some of these results are doubtful; see the notes after them."], "results": {"r²SCAN": {"ballistic_conductance_along": {"[100]": {"in_quanta_of_2e2_over_h": 1.55, "per_area_of_the_cross_section_per_fOhm_m2": 0.358, "the_bulk's_per_fOhm_m2": 0.0657, "over_the_bulk's": 5.44, "quanta_with_the_chemical_potential_shifted_by_eV": {"-0.2": 2.51, "-0.1": 2.33, "+0.1": 1.52, "+0.2": 1.52}, "percent_in_the_up_spin": 35, "conductivity_over_the_bulk's_if_all_states_had_one_lifetime": 9.9}}, "density_of_states_at_the_chemical_potential_per_eV_and_atom_of_the_conductor": 0.269, "the_bulk's_density_of_states": 0.141, "work_function_eV": 4.66, "excess_energy_eV_per_atom": 0.934, "excess_energy_per_nominal_surface_J_m2": 2.33, "moments_in_the_atoms'_spheres_muB": {"least": -0.05, "most": 1.58, "sum": 6.41}}, "PBEsol": {"lengths_scaled_by": 1.0007, "ballistic_conductance_along": {"[100]": {"in_quanta_of_2e2_over_h": 2.26, "per_area_of_the_cross_section_per_fOhm_m2": 0.52, "the_bulk's_per_fOhm_m2": 0.0757, "over_the_bulk's": 6.88, "quanta_with_the_chemical_potential_shifted_by_eV": {"-0.2": 2.41, "-0.1": 2.35, "+0.1": 2.33, "+0.2": 2.17}, "percent_in_the_up_spin": 54, "conductivity_over_the_bulk's_if_all_states_had_one_lifetime": 7.4}}, "density_of_states_at_the_chemical_potential_per_eV_and_atom_of_the_conductor": 0.824, "the_bulk's_density_of_states": 0.159, "work_function_eV": 4.73, "excess_energy_eV_per_atom": 1.065, "excess_energy_per_nominal_surface_J_m2": 2.65, "moments_in_the_atoms'_spheres_muB": {"least": -0.02, "most": 1.17, "sum": 3.31}}, "RPBE": {"lengths_scaled_by": 1.0161, "ballistic_conductance_along": {"[100]": {"in_quanta_of_2e2_over_h": 2.64, "per_area_of_the_cross_section_per_fOhm_m2": 0.59, "the_bulk's_per_fOhm_m2": 0.0754, "over_the_bulk's": 7.83, "quanta_with_the_chemical_potential_shifted_by_eV": {"-0.2": 2.36, "-0.1": 3.13, "+0.1": 2.54, "+0.2": 1.48}, "percent_in_the_up_spin": 53, "conductivity_over_the_bulk's_if_all_states_had_one_lifetime": 11.0}}, "density_of_states_at_the_chemical_potential_per_eV_and_atom_of_the_conductor": 0.879, "the_bulk's_density_of_states": 0.172, "work_function_eV": 4.55, "excess_energy_eV_per_atom": 0.833, "excess_energy_per_nominal_surface_J_m2": 2.01, "moments_in_the_atoms'_spheres_muB": {"least": -0.02, "most": 1.32, "sum": 4.75}}, "PBEsol+SOC": {"no_result": "It's magnetic in PBEsol, and we added spin–orbit coupling only where there are no moments."}}, "agreement_on_the_conductance_per_area": {"[100]": {"range_across_methods_as_percent_of_their_mean": 48, "it_is": "above the bulk's in every method"}}, "inside_the_wire": {"about": "In r²SCAN. The shares of the conductance along [100] weigh each state by its projections on the atoms' spheres, which favour d orbitals.", "a_bond_joins_atoms_of_the_ideal_cut_within_A": 2.75, "percent_of_the_bulk's_bonds_lost": 36, "mean_change_in_a_bond's_length_percent": -1.0, "widest_distance_across_between_nuclei_A": 5.2, "percent_of_atoms_that_lost_a_bond": 86, "percent_of_the_conductance_on_those": 91}, "structure_in_r²SCAN": {"repeat_A": [[4.3833, 0.0, 0.0]], "currents'_directions": {"[100]": [1.0, 0.0, 0.0]}, "atoms_A": [["Co", 0.644, 4.137, 6.823], ["Si", 2.865, 4.173, 7.514], ["Si", 1.566, 1.968, 6.981], ["Co", 3.767, 2.086, 7.672], ["Co", 1.522, 3.084, 8.996], ["Si", 3.633, 2.772, 5.427], ["Co", 2.795, 5.108, 5.488], ["Si", 0.558, 5.187, 9.109], ["Si", 3.707, 3.15, 9.693], ["Co", 1.452, 3.206, 4.843], ["Co", 3.939, 6.328, 7.344], ["Si", 1.767, 6.484, 7.327], ["Si", 0.592, 5.792, 5.22], ["Co", 2.744, 5.324, 9.409]], "their_moments_muB": [0.72, -0.02, -0.05, 0.66, 0.55, -0.04, 1.09, -0.04, -0.05, 1.59, 1.13, -0.01, -0.03, 0.95]}, "notes_on_the_results": {"doubts": ["An atom moved by 0.8 Å from the ideal cut, so this has partly rebuilt itself, and may no longer have the named faces or the crystal's packing.", "It has moments in r²SCAN, unlike the bulk in these runs. r²SCAN tends to overestimate a metal's moments, so they may be too large or spurious.", "In r²SCAN the conductance changes by over half within 0.1 eV of the chemical potential, so a small error in the levels would move it much."]}, "run_times": ["r²SCAN relaxation of a bulk crystal, in VASP, 2 runs (8 atoms): 38 to 70 s each on 16 vCPUs (AMD EPYC).", "r²SCAN bands of a bulk crystal, in VASP (8 atoms): 986 s on 32 vCPUs (Intel Xeon).", "PBEsol relaxation of a bulk crystal, in VASP, 2 runs (8 atoms): 15 to 37 s each on 16 vCPUs (AMD EPYC).", "PBEsol bands of a bulk crystal, in VASP (8 atoms): 560 s on 32 vCPUs (AMD EPYC).", "RPBE relaxation of a bulk crystal, in VASP, 2 runs (8 atoms): 25 to 71 s each on 16 vCPUs (AMD EPYC).", "RPBE bands of a bulk crystal, in VASP (8 atoms): 476 s on 32 vCPUs (Intel Xeon).", "PBEsol bands with spin–orbit coupling of a bulk crystal, in VASP (8 atoms): 2,521 s on 32 vCPUs (AMD EPYC).", "PBEsol relaxation of a wire, in VASP, 2 runs (14 atoms): 108 to 135 s each on 32 vCPUs (AMD EPYC).", "r²SCAN relaxation of a wire, in VASP, 2 runs (14 atoms): 215 to 759 s each on 32 vCPUs (AMD EPYC, Intel Xeon).", "r²SCAN single point of a wire, in VASP, 5 runs (14 atoms): 156 to 405 s each on 32 vCPUs (AMD EPYC, Intel Xeon).", "r²SCAN relaxation of a wire, in VASP, which ended unfinished, 3 runs (14 atoms): 359 to 602 s each on 32 vCPUs (AMD EPYC).", "r²SCAN bands of a wire, in VASP (14 atoms): 793 s on 32 vCPUs (Intel Xeon).", "r²SCAN single point of a bulk crystal, in VASP (8 atoms): 192 s on 16 vCPUs (Intel Xeon).", "PBEsol bands of a wire, in VASP (14 atoms): 561 s on 32 vCPUs (AMD EPYC).", "PBEsol single point of a wire, in VASP (14 atoms): 114 s on 32 vCPUs (AMD EPYC).", "PBEsol single point of a bulk crystal, in VASP (8 atoms): 64 s on 16 vCPUs (AMD EPYC).", "RPBE bands of a wire, in VASP (14 atoms): 411 s on 32 vCPUs (AMD EPYC).", "RPBE single point of a wire, in VASP (14 atoms): 144 s on 32 vCPUs (AMD EPYC).", "RPBE single point of a bulk crystal, in VASP (8 atoms): 96 s on 16 vCPUs (AMD EPYC)."]}